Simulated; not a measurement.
{"formula": "Mg4SnGe", "space_group": "R-3m", "property": "Seebeck coefficient against doping and temperature", "of": {"carriers": "holes"}, "method": {"name": "Boltzmann equation at a constant relaxation time, on r²SCAN's bands with spin–orbit coupling", "program": "The DFT code and BoltzTraP2 26.3.1", "known_error": "In our tests on six undoped semimetals at 300 K, it had the wrong sign in four, and missed the measured coefficients by 9 to 177 μV/K. In later tests with the DFT code on ScAs and WSi₂, whose bands overlap by over 1 eV, it had the right signs, and missed their small coefficients by up to 7 μV/K. In our tests on 18 doped crystals with gaps under 1 eV in r²SCAN, it missed 76 measured coefficients by 24 μV/K in the median, and nine in ten by under 100."}, "notes": ["BoltzTraP2 interpolated the bands from 430 k-points that symmetry leaves distinct, and misses further points near the edges by about 1 meV.", "Each mass is that of one parabolic band with as many holes and the same conductivity or Seebeck coefficient. Those are of the holes alone, and count the undoped crystal's own among them.", "The values without an axis are for grains of all orientations side by side.", "While one sign of carrier conducts, the coefficient depends on how the relaxation time changes with energy, and not on its length. The second set of values has scattering in proportion to the density of states, which in doped crystals missed measurements by more, nearly always falling short, and sometimes had the wrong sign.", "Doping only moves the Fermi level in the static crystal's bands, which is crude at 10²¹ per cm³. Phonon drag and polarons are left out, and whether the crystal can be so doped or so heated isn't calculated.", "The remaining notes are on the crystal's structure and ground state.", "With spin–orbit coupling a gap in r²SCAN is usually too narrow, so it needn't be nearer the real one than the gap without."], "caution": "Some of these results are doubtful; see the notes after them.", "values": {"net_doping_per_cm3": [1e+18, 1e+19, 1e+20, 1e+21], "seebeck_coefficient_microvolt_per_K": {"300 K": [16, 161, 91, 32], "600 K": [-51, 28, 156, 65], "900 K": [-68, -40, 137, 96]}, "seebeck_coefficient_with_scattering_by_density_of_states_microvolt_per_K": {"300 K": [84, 86, 28, 15], "600 K": [8, 38, 59, 30], "900 K": [-15, -3, 57, 46]}, "seebeck_coefficient_by_axis_microvolt_per_K": {"a": {"300 K": [41, 161, 87, 30], "600 K": [-32, 44, 151, 61], "900 K": [-51, -24, 138, 90]}, "c": {"300 K": [-122, 166, 109, 41], "600 K": [-130, -44, 178, 81], "900 K": [-128, -100, 131, 115]}}, "conductivity_over_relaxation_time_1e18_per_ohm_m_s": {"300 K": [0.37, 0.91, 6.8, 52], "600 K": [2.1, 2.1, 6.6, 52], "900 K": [5.7, 5.6, 7.7, 51]}, "conductivity_over_relaxation_time_by_axis_1e18_per_ohm_m_s": {"a": {"300 K": [0.47, 1.2, 8.6, 61], "600 K": [2.5, 2.6, 8.3, 60], "900 K": [6.6, 6.6, 9.4, 59]}, "c": {"300 K": [0.17, 0.3, 3.1, 34], "600 K": [1.2, 1.1, 3.2, 35], "900 K": [3.7, 3.6, 4.3, 35]}}, "undoped_seebeck_coefficient_microvolt_per_K": {"300 K": -51, "600 K": -60, "900 K": -71}, "undoped_seebeck_coefficient_with_scattering_by_density_of_states_microvolt_per_K": {"300 K": 57, "600 K": 4, "900 K": -16}, "undoped_seebeck_coefficient_by_axis_microvolt_per_K": {"a": {"300 K": -23, "600 K": -41, "900 K": -54}, "c": {"300 K": -183, "600 K": -138, "900 K": -131}}, "undoped_conductivity_over_relaxation_time_1e18_per_ohm_m_s": {"300 K": 0.37, "600 K": 2.1, "900 K": 5.7}, "undoped_conductivity_over_relaxation_time_by_axis_1e18_per_ohm_m_s": {"a": {"300 K": 0.45, "600 K": 2.6, "900 K": 6.6}, "c": {"300 K": 0.19, "600 K": 1.3, "900 K": 3.7}}, "undoped_carriers_of_each_sign_per_cm3": {"300 K": 1.9e+18, "600 K": 1.3e+19, "900 K": 3.7e+19}, "fermi_level_below_the_valence_band_top_eV": {"300 K": [-0.01, 0.04, 0.16, 0.43], "600 K": [-0.01, 0.01, 0.13, 0.42], "900 K": [-0.01, 0.0, 0.1, 0.41]}, "conductivity_mass_in_electron_masses": {"300 K": [0.3, 0.33, 0.42, 0.54], "600 K": [0.39, 0.39, 0.43, 0.55], "900 K": [0.44, 0.44, 0.46, 0.55]}, "seebeck_mass_in_electron_masses": {"300 K": [0.34, 0.38, 0.69, 1.1], "600 K": [0.58, 0.59, 0.76, 1.1], "900 K": [0.78, 0.78, 0.85, 1.1]}, "highest_power_factor_over_relaxation_time_1e10_W_per_m_K2_s": {"300 K": 6.6, "600 K": 23, "900 K": 47}, "doping_at_that_power_factor_per_cm3": {"300 K": 3e+20, "600 K": 5e+20, "900 K": 1e+21}, "seebeck_coefficient_at_that_power_factor_microvolt_per_K": {"300 K": 56, "600 K": 91, "900 K": 96}, "with_a_coefficient_of_at_least_100_microvolt_per_K": {"highest_power_factor_over_relaxation_time_1e10_W_per_m_K2_s": {"300 K": 5.0, "600 K": 23, "900 K": 46}, "doping_at_that_power_factor_per_cm3": {"300 K": 7e+19, "600 K": 4e+20, "900 K": 9e+20}, "seebeck_coefficient_at_that_power_factor_microvolt_per_K": {"300 K": 101, "600 K": 101, "900 K": 100}}, "gap_of_these_bands_eV": 0.07}, "structure": {"cell": {"a": 4.647, "c": 22.73}, "sites": [["Mg", "6c", 0, 0, 0.1279], ["Mg", "6c", 0, 0, 0.3785], ["Sn", "3a", 0, 0, 0], ["Ge", "3b", 0, 0, 0.5]], "relaxed_in": "r²SCAN", "starting_structure": "a calculated one from the Alexandria database"}, "ground_state": {"method": "r²SCAN", "program": "dft", "energy_above_hull_meV_per_atom": 18, "magnetic_order": "none"}, "notes_on_the_results": {"notes": ["The undoped crystal's own electrons and holes change the coefficient by 10 μV/K or more up to 10¹⁹ per cm³ at 300 K, up to 10¹⁹ at 600 K and up to 10²⁰ at 900 K, and the second set's often at heavier doping and lower temperature too. Those values, of which some even have their sign reversed, hang on the gap, and on giving electrons and holes the same relaxation time. r²SCAN usually makes a gap too narrow. HSE06 gives these bands a gap of 0.13 eV.", "The bands have a gap of 0.07 eV, against a gap of 0.20 eV without spin–orbit coupling. A narrow gap or an overlap can change much with the method, and these results with it.", "Within 0.3 eV of their top, the valence bands have maxima at Γ (one valley) and at Γ (one valley, 0.12 eV lower).", "The undoped values hang on the gap, and the coefficient above all on the assumption that electrons and holes have the same relaxation time. At 300 and 600 K the two sets disagree even in its sign, so the bands alone don't settle it.", "The highest power factor is sought among the dopings of 10¹⁷ to 10²¹ per cm³ that give the coefficient the carriers' own sign, and leave the Fermi level within 0.5 eV of the gap. At 900 K it is still rising at one of those limits. At 300, 600 and 900 K its coefficient is under 100 μV/K in size, so the carriers' own conduction of heat would leave a poor thermoelectric.", "The remaining notes are on the crystal's structure and ground state.", "In r²SCAN, a gap as narrow as this crystal's is often half the real one, or less."]}, "run_times": {"this_property": ["r²SCAN+SOC single point with band energies, 4 runs (6 atoms, 196 k-points): from 8 s (bands at 53 k-points) to 25 s (bands at 223 k-points) on 16 vCPUs (Intel Xeon), summing to 58 s.", "BoltzTraP2, band interpolation and Boltzmann transport (6 atoms, 7 bands, 430 irreducible k-points): 11 s on 4 vCPUs (AMD EPYC).", "BoltzTraP2, band interpolation and search for valleys (6 atoms, 7 bands, 430 irreducible k-points): 10 s on 4 vCPUs (AMD EPYC).", "Together these used 17 vCPU-minutes."]}}